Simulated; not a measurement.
{"formula": "CaSnTe2", "space_group": "P4/mmm", "property": "refractive index and optical absorption", "method": {"name": "r²SCAN+rVV10 by independent particles, moved to HSE06's gap, without excitons, local fields, phonons or spin–orbit coupling", "program": "dft", "known_error": "In our test on PbTe, whose gap spin–orbit coupling nearly closes, this method falsely made it a solar cell of 28% efficiency."}, "notes": ["The remaining notes are on the crystal's structure and ground state.", "The ground state's two gaps alone don't show whether spin–orbit coupling has inverted the bands.", "With spin–orbit coupling a gap in r²SCAN+rVV10 is usually too narrow, unless the bands are inverted, so it needn't be nearer the real one than the gap without."], "caution": "Some of these results are doubtful; see the notes after them.", "values": {"refractive_index_at_long_wavelengths": 4.59, "electronic_permittivity": 21.0, "refractive_index_at_589_nm": 3.34, "refractive_index_at_589_nm_by_polarisation": {"across c": 3.57, "along c": 2.82}, "birefringence_at_long_wavelengths": 0.343, "birefringence_at_589_nm": 0.755, "abbe_number": null, "onset_of_direct_absorption_at_1_per_μm_eV": 0.63, "onset_above_band_gap_eV": 0.13, "onset_of_direct_absorption_at_10_per_μm_eV": 1.12, "direct_absorption_at_589_nm_per_μm": 94, "efficiency_of_an_ideal_solar_cell_0.5_μm_thick_by_direct_absorption_percent": 14.0}, "structure": {"cell": {"a": 4.489, "c": 6.36}, "sites": [["Ca", "1a", 0, 0, 0], ["Sn", "1d", 0.5, 0.5, 0.5], ["Te", "1b", 0, 0, 0.5], ["Te", "1c", 0.5, 0.5, 0]], "relaxed_in": "r²SCAN+rVV10", "starting_structure": "a calculated one from the Alexandria database"}, "ground_state": {"method": "r²SCAN+rVV10", "program": "dft", "energy_above_hull_meV_per_atom": 11, "magnetic_order": "none"}, "notes_on_the_results": {"notes": ["Spin–orbit coupling takes much of HSE06's gap, so this spectrum, which lacks it, may be far from the real one.", "Every transition is moved up by 0.12 eV, which makes the least direct gap 0.50 eV, as in HSE06. That is also its band gap.", "The transition across r²SCAN+rVV10's least direct gap, at R, is allowed: its Kane energy 2|p|²/m is 1.75 eV, as a mean over polarisations (2.6 across c and 0.00 along c). Another strong transition lies only 0.11 eV higher, and isn't counted.", "The polarisations' onsets lie close together: their spread, from where one reaches 1 per μm to where all do, is 0.04 eV.", "Up to 8 eV, the mean ε₂, smoothed, has peaks of 36 at 1.9 eV and 10 at 4.7 eV.", "Light of 589 nm lies above the direct gap, so the index there is the real part of a complex one, which we haven't tested and which can change fast with the wavelength. The mean index doesn't rise from 656 nm to 486, where it is 4.79 and 2.65, so it has no Abbe number.", "Sunlight (AM1.5G) offers 66.7 mA/cm² above the band gap of 0.50 eV, of which a film 500 nm thick on a mirror, with no reflection at its front, absorbs 62.5. With only the radiative loss of a perfect absorber with that gap, a film's efficiency would be 14.0%.", "Spin–orbit coupling, which is left out, narrows the least direct gap by 0.25 eV, and may move the onsets by as much. A solar cell's efficiency could be far from this one.", "Spin–orbit coupling may invert these bands, which would make this spectrum's edge false.", "The onsets share the error of HSE06's gap. In our tests on 27 semiconductors to which it gave under 1 eV, HSE06 missed the measured gap by 0.2 eV on average.", "The remaining notes are on the crystal's structure and ground state.", "In r²SCAN+rVV10, a gap as narrow as this crystal's is often half the real one, or less."]}, "run_times": {"this_property": ["HSE06 single point with band energies (4 atoms, 108 k-points, bands at 2 k-points): 13 s on 16 vCPUs (AMD EPYC).", "r²SCAN+rVV10 single point with independent-particle optics, 2 runs (4 atoms, 256 k-points): 10 s (1 k-point for the optics, 12 empty bands) and 4.8 min (28 empty bands) on 4 vCPUs (AMD EPYC).", "Together these used 23 vCPU-minutes."]}}